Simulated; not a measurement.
{"formula": "La2O3", "space_group": "P-3m1", "property": "a dopant's or impurity's charge states, levels and formation energy", "of": {"defect": "Ga on La's site"}, "series": ["Guests on La's site in La2O3 (P-3m1)", "Ga on La's site in different crystals"], "results": {"r²SCAN": {"method": {"name": "r²SCAN supercell at one k-point, searched from several starting structures in PBEsol, corrected for its size, and set against HSE06's band edges, with the energies of the states that are stable or nearly so from a larger supercell of 120 atoms", "program": "VASP 6.6.1 for the supercells and the alignment of the band edges, and our DFT code for the host's permittivities, gap in HSE06 and competing phases, with our own scripts for the search, the relaxations and the size correction", "known_error": "As it's run here, against 16 measured levels of s and p elements on a site (12 in Si or Ge), this method was 0.09 eV off on average, or 7% of the gap (34% at worst), where guessing mid-gap is 31% off. That passed our mark. It gave no value for 2 more. The tests of the method as it's run here weren't blind: the calculation, and our rules for which values count, were refined after results on those cases had been seen, though nothing was fitted to them. Formation energies were checked only for 8 interstitial 3d metals in Si, and were 0.43 eV (16%) from measured ones on average, and mostly too low.", "formation_energies": "They are VASP's, all lowered by 0.16 eV, which is our DFT code's difference from it on single points at a charge of 0, each with its own elements. That is because VASP's PAW files here are lighter."}, "values": {"host_band_gap_in_HSE06_eV": 5.28, "stable_charges": [2, 0, -2], "further_charges_may_be_stable": true, "transition_levels": [{"charges": "+2/0", "above_valence_band_eV": 0.98, "below_conduction_band_eV": 4.3}, {"charges": "0/-2", "above_valence_band_eV": 4.0, "below_conduction_band_eV": 1.28}], "formation_energy_with_fermi_level_at_valence_band_top_eV": {"+2": -0.63, "0": 1.33, "-1": 5.75, "-2": 9.34}, "formation_energy_with_fermi_level_in_mid_gap_eV": 1.33, "growth_for_these_energies": {"favours_the_defect": "most", "chemical_potentials_from_elements_at_0_K_eV": {"Ga": -4.15, "La": -7.53}, "in_equilibrium_with": ["solid La₃GaO₆ from the Materials Project"]}}, "bader_charges": {"method": "Bader's partition of r²SCAN's density in our DFT code, on VASP's structures and spins, in units of e. They are usually much smaller than formal charges.", "by_the_cell's_charge": {"+2": {"guest": 1.89, "atom_that_it_replaces": 2.09, "nearest_neighbours": [{"element": "O", "count": 4, "mean_charge": -1.21, "in_the_perfect_crystal": -1.37}]}, "0": {"guest": 1.89, "atom_that_it_replaces": 2.09, "nearest_neighbours": [{"element": "O", "count": 4, "mean_charge": -1.37, "in_the_perfect_crystal": -1.37}]}, "−2": {"guest": 0.7, "atom_that_it_replaces": 2.09, "nearest_neighbours": [{"element": "O", "count": 3, "mean_charge": -1.39, "in_the_perfect_crystal": -1.39}]}}}, "second_code": {"method": "Our DFT code repeated the stable states in r²SCAN as single points on VASP's structures and spins, with its own PAW files and its own energies of the elements. It then searched each for a lower electronic state, with the spin free and the atoms held. The structures, the band edges, any change in a larger supercell and any hydrogen-like estimate are taken from the first calculation, so those aren't checked.", "levels_above_valence_band": {"(+2/0)": {"VASP_eV": 0.98, "dft_eV": 1.0, "difference_as_percent_of_the_gap": 0.4}, "(0/−2)": {"VASP_eV": 4.0, "dft_eV": 4.05, "difference_as_percent_of_the_gap": 0.9}}, "formation_energy_from_the_elements_in_mid_gap": {"VASP_eV": 4.87, "dft_eV": 4.71, "difference_as_percent": -3.2}, "search_by_charge": {"+2": "It found no state more than 0.05 eV lower.", "0": "It found no state more than 0.05 eV lower.", "−2": "It found no state more than 0.05 eV lower."}}, "g0w0": {"method": "Our DFT code ran G₀W₀ from r²SCAN, without spin–orbit coupling, on the host's own cell, with a k-mesh of 5×5×4, and on the defect's closed shells, with the supercell's 60 sites and one k-point. A closed shell's quasiparticle gives the level with the atoms held, and our own code corrects that for the cell's size, taking its charge as a point. VASP's energy of the relaxation that follows is added where an electron leaves, and subtracted where one arrives. A level that takes several electrons at once is the mean of its steps. These levels weren't converged in the cell's size or checked against measurements, and a d or f level can depend strongly on the functional from which G₀W₀ starts.", "host's_gap_eV": 5.56, "levels": {"(+2/0)": {"r²SCAN's_level_as_percent_of_HSE06's_gap": 19, "no_value_in_G₀W₀": "Some of the charge went to a band."}}}}, "HSE06": {"method": {"name": "HSE06 supercell at one k-point, with the atoms relaxed from where r²SCAN left them after a search in PBEsol, and also from where the other hybrid did, and corrected for its size, with r²SCAN's changes of energy in a larger supercell of 120 atoms", "program": "Our DFT code, after the semilocal runs in VASP 6.6.1, with our own scripts for the search, the relaxations and the size correction", "known_error": "As it's run here, against 18 measured levels of s and p elements on a site (13 in Si or Ge), this method was 0.08 eV off on average, or 9% of the gap (36% at worst), and mostly too high, where guessing mid-gap is 32% off. That passed our mark. The tests of the method as it's run here weren't blind: the calculation, and our rules for which values count, were refined after results on those cases had been seen, though nothing was fitted to them."}, "values": {"host_band_gap_eV": 5.23, "stable_charges": [3, 2, 0, -2], "transition_levels": [{"charges": "+3/+2", "above_valence_band_eV": 0.48, "below_conduction_band_eV": 4.75}, {"charges": "+2/0", "above_valence_band_eV": 1.09, "below_conduction_band_eV": 4.14}, {"charges": "0/-2", "above_valence_band_eV": 4.04, "below_conduction_band_eV": 1.19}]}}, "DD-RSH-CAM": {"method": {"name": "DD-RSH-CAM supercell at one k-point, with the atoms relaxed from where r²SCAN left them after a search in PBEsol, and also from where the other hybrid did, and corrected for its size, with r²SCAN's changes of energy in a larger supercell of 120 atoms", "program": "Our DFT code, after the semilocal runs in VASP 6.6.1, with our own scripts for the search, the relaxations and the size correction", "known_error": "As it's run here, against 16 measured levels of s and p elements on a site (13 in Si or Ge), this method was 0.10 eV off on average, or 10% of the gap (42% at worst), and mostly too high, where guessing mid-gap is 31% off. That passed our mark. It gave no value for 2 more. The tests of the method as it's run here weren't blind: the calculation, and our rules for which values count, were refined after results on those cases had been seen, though nothing was fitted to them."}, "values": {"host_band_gap_eV": 6.23, "stable_charges": [3, 2, 0, -2], "transition_levels": [{"charges": "+3/+2", "above_valence_band_eV": 1.47, "below_conduction_band_eV": 4.76}, {"charges": "+2/0", "above_valence_band_eV": 1.84, "below_conduction_band_eV": 4.39}, {"charges": "0/-2", "above_valence_band_eV": 4.83, "below_conduction_band_eV": 1.4}]}}}, "formation_energy_from_the_elements_in_mid_gap": {"about": "The guest comes from its element at 0 K, and any atom that it replaces returns to its own, so no compound limits their chemical potentials. The Fermi level is in the middle of HSE06's gap, and each method has its own lowest charge there. The elements have r²SCAN's structures and magnetic orders in each method, but for weak moments and moves worth under 0.05 eV, and any change that r²SCAN found in a larger supercell is added in each. Unless it's noted otherwise, the r²SCAN and rev-vdW-DF2 values are VASP's, shifted by our DFT code's difference from it on single points in r²SCAN. The HSE06 value comes from the same code and supercells as its levels, with no dispersion forces. The rev-vdW-DF2 value comes from single points in VASP on r²SCAN's structures and spins, at each charge within 0.5 eV of the lowest in r²SCAN. HSE06's and rev-vdW-DF2's formation energies haven't been checked against measurements. HSE06's value rests on elemental La, and a hybrid is poorly suited to a metal with partly filled d bands.", "r²SCAN": {"program": "VASP, shifted towards our DFT code", "charge": 0, "energy_eV": 4.71}, "HSE06": {"program": "our DFT code", "charge": 0, "energy_eV": 4.59, "by_charge_with_fermi_level_at_valence_band_top_eV": {"+3": 1.93, "+2": 2.41, "0": 4.59, "−2": 12.68}}, "rev-vdW-DF2": {"program": "VASP, shifted towards our DFT code", "charge": 0, "energy_eV": 4.69}, "agreement": {"on_the_sign": "they agree", "spread_eV": 0.12, "spread_as_percent_of_the_mean_size": 3}}, "explaining_quantities": {"about": "These are for the first supercell, and the charges that came out stable, except those whose energy is only an estimate. Each functional relaxes from the last one's structure, and stops once it's predicted to gain under 8 meV more (16 in r²SCAN, after its first step), so distances may be a few hundredths of an Å off its own minimum, or still the last one's. One k-point can split bonds that should be equal, by as much as 6% for a soft centre in a narrow gap, and so a splitting of that size doesn't show a real distortion. A guest's move off its site may be false too. Orbitals are Kohn–Sham ones at the supercell's one k-point, which misses the band edges, and count from that functional's own valence-band top with no correction for the cell's charge, so they aren't transition levels. The nearest atoms needn't all be bonded.", "host_band_edges_on_r²SCAN's_structure_with_the_mean_potentials_aligned": {"r²SCAN": {"valence_band_top_eV": 0.0, "conduction_band_bottom_eV": 4.24}, "HSE06": {"valence_band_top_eV": -0.69, "conduction_band_bottom_eV": 4.59}}, "host_static_permittivity_in_r²SCAN_principal_values": [26.0, 26.0, 26.7], "r²SCAN": {"moments_and_shares": "within VASP's atomic spheres", "nearest_atoms_of_the_replaced_atom_Å": {"O": [2.37, 2.37, 2.37, 2.45, 2.73, 2.73, 2.73]}, "by_charge": {"+2": {"nearest_atoms_Å": {"O": [1.84, 1.84, 1.88, 1.97, 2.94, 3.18], "La": [3.38]}, "guest_off_its_site_Å": 0.57, "largest_move_of_a_host_atom_Å": 1.7, "the_cell's_moment_μB": 0, "highest_filled_orbital": {"eV": 0.02, "percent_on_the_guest": 0}, "lowest_empty_orbital": {"eV": 3.49, "percent_on_the_guest": 7}}, "0": {"nearest_atoms_Å": {"O": [1.86, 1.86, 1.86, 1.93], "La": [3.38, 3.38, 3.38]}, "guest_off_its_site_Å": 0.78, "largest_move_of_a_host_atom_Å": 0.43, "the_cell's_moment_μB": 0, "highest_filled_orbital": {"eV": 0.05, "percent_on_the_guest": 0}, "lowest_empty_orbital": {"eV": 4.26, "percent_on_the_guest": 5}}, "-2": {"nearest_atoms_Å": {"O": [2.15, 2.16, 2.62, 2.84, 3.09, 3.11, 3.45]}, "guest_off_its_site_Å": 0.4, "largest_move_of_a_host_atom_Å": 0.79, "the_cell's_moment_μB": 0, "highest_filled_orbital": {"eV": 1.66, "percent_on_the_guest": 41}, "lowest_empty_orbital": {"eV": 4.32, "percent_on_the_guest": 0}}}}, "HSE06": {"moments_and_shares": "Hirshfeld's and Voronoi's, in our DFT code", "nearest_atoms_of_the_replaced_atom_Å": {"O": [2.36, 2.36, 2.36, 2.44, 2.73, 2.73, 2.73]}, "by_charge": {"+3": {"nearest_atoms_Å": {"O": [1.84, 1.84, 1.88, 1.96, 2.9, 3.25], "La": [3.38]}, "guest_off_its_site_Å": 0.54, "largest_move_of_a_host_atom_Å": 1.67, "the_cell's_moment_μB": 1, "moment_on_the_guest_μB": 0.0, "highest_filled_orbital": {"eV": -0.05, "percent_on_the_guest": 0}, "lowest_empty_orbital": {"eV": 1.71, "percent_on_the_guest": 0}}, "+2": {"nearest_atoms_Å": {"O": [1.84, 1.84, 1.88, 1.96, 2.92, 3.22], "La": [3.37]}, "guest_off_its_site_Å": 0.56, "largest_move_of_a_host_atom_Å": 1.69, "the_cell's_moment_μB": 0, "highest_filled_orbital": {"eV": 0.0, "percent_on_the_guest": 0}, "lowest_empty_orbital": {"eV": 4.94, "percent_on_the_guest": 8}}, "0": {"nearest_atoms_Å": {"O": [1.86, 1.86, 1.86, 1.93], "La": [3.36, 3.36, 3.36]}, "guest_off_its_site_Å": 0.78, "largest_move_of_a_host_atom_Å": 0.42, "the_cell's_moment_μB": 0, "highest_filled_orbital": {"eV": 0.03, "percent_on_the_guest": 0}, "lowest_empty_orbital": {"eV": 5.3, "percent_on_the_guest": 5}}, "-2": {"nearest_atoms_Å": {"O": [2.14, 2.15, 2.62, 2.87, 3.11, 3.12, 3.45]}, "guest_off_its_site_Å": 0.42, "largest_move_of_a_host_atom_Å": 0.8, "the_cell's_moment_μB": 0, "highest_filled_orbital": {"eV": 2.03, "percent_on_the_guest": 43}, "lowest_empty_orbital": {"eV": 5.38, "percent_on_the_guest": 0}}}}, "DD-RSH-CAM": {"moments_and_shares": "Hirshfeld's and Voronoi's, in our DFT code", "nearest_atoms_of_the_replaced_atom_Å": {"O": [2.36, 2.36, 2.36, 2.44, 2.73, 2.73, 2.73]}, "by_charge": {"+3": {"nearest_atoms_Å": {"O": [1.83, 1.84, 1.86, 1.94, 2.88, 3.28], "La": [3.37]}, "guest_off_its_site_Å": 0.55, "largest_move_of_a_host_atom_Å": 1.67, "the_cell's_moment_μB": 1, "moment_on_the_guest_μB": 0.0, "highest_filled_orbital": {"eV": -0.06, "percent_on_the_guest": 0}, "lowest_empty_orbital": {"eV": 3.55, "percent_on_the_guest": 0}}, "+2": {"nearest_atoms_Å": {"O": [1.83, 1.84, 1.86, 1.94, 2.89, 3.26], "La": [3.35]}, "guest_off_its_site_Å": 0.57, "largest_move_of_a_host_atom_Å": 1.68, "the_cell's_moment_μB": 0, "highest_filled_orbital": {"eV": -0.02, "percent_on_the_guest": 0}, "lowest_empty_orbital": {"eV": 6.19, "percent_on_the_guest": 7}}, "0": {"nearest_atoms_Å": {"O": [1.86, 1.86, 1.86, 1.91], "La": [3.35, 3.35, 3.35]}, "guest_off_its_site_Å": 0.78, "largest_move_of_a_host_atom_Å": 0.43, "the_cell's_moment_μB": 0, "highest_filled_orbital": {"eV": 0.0, "percent_on_the_guest": 0}, "lowest_empty_orbital": {"eV": 6.35, "percent_on_the_guest": 4}}, "-2": {"nearest_atoms_Å": {"O": [2.04, 2.04, 2.51, 3.05, 3.2, 3.21], "La": [3.45]}, "guest_off_its_site_Å": 0.53, "largest_move_of_a_host_atom_Å": 0.88, "the_cell's_moment_μB": 0, "highest_filled_orbital": {"eV": 2.55, "percent_on_the_guest": 47}, "lowest_empty_orbital": {"eV": 6.4, "percent_on_the_guest": 0}}}}}, "structure": {"host": {"relaxed_in": "r²SCAN", "relaxed_by": "our DFT code", "cell": {"a": 3.935, "c": 6.127}, "sites": [["La", "2d", "1/3", "2/3", 0.2462], ["O", "1a", 0, 0, 0], ["O", "2d", "1/3", "2/3", 0.6461]], "starting_structure": "a calculated one from the Materials Project"}, "defect_in_r²SCAN": {"supercell_vectors_Å": [[7.871, 0.0, -6.127], [-3.935, 6.816, -6.127], [3.935, 6.816, 6.127]], "the_16_nearest_atoms_from_the_guest_by_charge_Å": {"+2": [["O", 1.53, -1.02, 0.12], ["O", -0.18, 1.83, -0.12], ["O", -0.46, -0.14, 1.82], ["O", -1.13, -1.21, -1.06], ["O", -0.36, -2.2, -1.91], ["O", 2.09, 1.07, -2.15], ["La", 1.62, -1.22, 2.71], ["La", -0.29, 2.15, 2.64], ["O", -2.62, 1.32, -2.1], ["La", 3.61, 0.01, -0.42], ["La", 1.73, 3.36, -0.49], ["La", 1.68, -3.43, -0.47], ["La", -2.29, -1.17, 2.94], ["La", -2.24, 3.3, -0.51], ["La", 1.76, -1.0, -3.52], ["La", -0.34, 2.24, -3.42]], "0": [["O", -1.61, -0.91, -0.17], ["O", 1.59, -0.94, -0.18], ["O", 0.01, 1.85, -0.17], ["O", 0.0, 0.0, 1.93], ["La", 1.97, -1.18, 2.47], ["La", 0.03, 2.3, 2.47], ["La", -2.01, -1.12, 2.47], ["O", -0.07, -2.57, -2.42], ["O", 2.26, 1.23, -2.42], ["O", -2.2, 1.35, -2.42], ["La", -1.9, -3.33, -0.76], ["La", -1.94, 3.31, -0.76], ["La", 3.84, 0.03, -0.76], ["La", -3.85, 0.02, -0.78], ["La", 1.95, 3.32, -0.79], ["La", 1.91, -3.35, -0.79]], "-2": [["O", 1.57, -1.12, 0.95], ["O", -0.21, 1.91, 0.98], ["O", 1.94, 1.21, -1.27], ["O", -2.29, -1.35, 0.99], ["O", -2.52, 1.16, -1.36], ["O", -0.14, -2.79, -1.36], ["O", -0.26, -0.15, -3.43], ["La", 1.66, -1.33, -2.73], ["La", -0.27, 2.11, -2.74], ["O", -0.29, -0.18, 3.49], ["La", 1.68, 3.22, 0.31], ["La", 3.66, -0.08, 0.24], ["La", -2.2, -1.26, -2.68], ["La", 1.69, -3.46, 0.29], ["La", -2.25, 3.14, 0.25], ["La", 1.74, -1.27, 3.37]]}}}, "notes": {"on all the methods": ["Charges from +4 to −2 were calculated, in a supercell of 60 atoms whose images lie 10.0 Å apart. There, at one mean-value k-point, away from Γ, VASP relaxed 105 defect structures with PBEsol, and then, with r²SCAN, the best at each charge that the defect held. A relaxation stops, often at its first step in the second functional, once it is predicted to gain under 4 meV more in the first or 8 meV in the second (16 after its first step), and that gain is counted. One that runs out of steps may have up to 50 meV left. The size correction (after Kumagai and Oba) uses a static permittivity of 26 to 27 by axis. Of the structures in PBEsol, 64 began from random distortions, at charges of +3, +2, +1, 0, −1 and −2, and 26 of these came to no usable end. Where PBEsol left other forms near the best there, the lowest few were relaxed in r²SCAN too. Last, eleven in PBEsol began from the best structure of a nearby charge. That stage found no clearly lower state that is counted. Since the first supercell's size can decide between close structures, two more of them, at a charge of −2, were relaxed in r²SCAN in a larger one too. No clearly lower state came of that.", "Much of the conduction-band bottom lies on La, whose 4f levels r²SCAN misplaces, so the defect's levels are less sure than usual.", "An electron that might trap itself beside it wasn't sought.", "This Ga has no valence electron left to give once the defect's charge is 0, so at +2 the further holes are on the host's atoms.", "Only the nearest neighbours are listed, so longer bonds may be left out.", "Every value leaves out spin–orbit coupling, which in r²SCAN hardly changes the host's gap.", "The host was relaxed with its symmetry kept. On a coarser k-mesh that both codes took, VASP's gap with the supercell's PAW files differs from our DFT code's in HSE06 by +0.012 eV (+0.2%), and in DD-RSH-CAM by +0.013 eV (+0.2%).", "DD-RSH-CAM's share of exact exchange comes from the electronic permittivity in r²SCAN, and wasn't made self-consistent. Fitted to the screening in the random-phase approximation on r²SCAN's bands, its inverse range is 1.44 Å⁻¹.", "The search can still miss a lower structure. In 91 settled defects of a random sample, twelve further random starting structures at each charge that they held lowered the least energy at some Fermi level by over 0.1 eV in 11, in r²SCAN's first supercell. The median of those falls was 0.4 eV (17% of the gap), and the largest 1.9 eV. Counting unstable charges too, 27 of 424 states fell by over 0.1 eV. This record's values include no such further random structures.", "To scale any error here, 0.1 eV is 1.9% of this crystal's gap in HSE06. The tests and other runs of ours that the methods' notes cite mostly used earlier builds of the programs."], "on r²SCAN": ["Aligned by the mean electrostatic potential, HSE06's valence-band top lies 0.69 eV below r²SCAN's, and its conduction-band bottom 0.35 eV above r²SCAN's, whose gap is 4.24 eV with the supercell's settings. Unless it is said below, a deep level stays put while those edges move, so its depth changes by that edge's shift.", "With r²SCAN, VASP also relaxed the states that are stable or nearly so in a larger supercell, of 120 atoms whose images lie 13.6 Å apart, and corrected them likewise. That changed their energies by +0.01 eV at +3, +0.04 eV at +2, +0.09 eV at +1, +0.05 eV at +1 with the hole trapped, +0.07 eV at 0, +0.06 eV at −1 and +0.06 eV at −2. The results include those changes, while the structures and the relaxation that follows a capture are the first cell's. Any other charge takes the change of the nearest one that was repeated without a trapped carrier. Counting from the valence-band top, the first cell alone gave (+2/0) at 0.97 eV; (0/−2) at 4.01 eV.", "The level (+2/0) takes more than one electron at once, but there the charge +1 lies 0.09 eV higher with its hole self-trapped (and its self-interaction taken out), so near that a negative U isn't shown. The level (0/−2) takes more than one electron at once (negative U), and there the charge −1 lies 0.42 eV higher.", "At a charge of 0, it has 4 O at 1.86 to 1.93 Å, where La had 7 O at 2.37 to 2.73 Å (of which 3 O are now 3.53 Å away), and lies 0.8 Å off the site. At a charge of +2, it has 4 O at 1.84 to 1.97 Å, where La had 7 O at 2.37 to 2.73 Å (of which 3 O are now 2.94 to 3.61 Å away), and lies 0.6 Å off the site, and one O atom has moved 1.7 Å off its site, and two O have formed a bond of 1.51 Å. At a charge of −2, it has 3 O at 2.15 to 2.62 Å, where La had 7 O at 2.37 to 2.73 Å (of which 4 O are now 2.84 to 3.51 Å away), and lies 0.4 Å off the site, and one O atom has moved 0.8 Å away from the defect's site.", "Of that relaxation, 0.31 eV is the correction for the cell's size, mostly for the ions' polarisation beyond it. The motion and its forces are only those within the cell. Any error in HSE06's gap passes into these energies. So this capture's relaxation probably includes a step from one well to another, which one pair of parabolas doesn't describe, and no phonon energy, Huang–Rhys factor, barrier or width is given. That isn't among the levels above, since the state at a charge of −1 misses being stable by 0.42 eV where it comes nearest. In that state, with one unpaired electron and 47% of the atoms' spin on one Ga, it has 4 O at 2.03 to 2.07 Å, where La had 7 O at 2.37 to 2.73 Å (of which 3 O are now 3.33 Å away), and lies 0.4 Å off the site. The hole is taken from its band's edge, though by this method it first traps itself in this crystal, by 0.55 eV, which would lower the zero-phonon line by as much. In our tests of an earlier version of this method in GaN, emission peaks were 0.15 to 0.9 eV too low, or 4 to 26% of its gap.", "With the Fermi level at the valence-band top, the formation energy is 0.44 eV at a charge of +1. By these runs that charge is never stable.", "O₂ is taken as no richer than at 1000 K and 1 bar, and all else is at 0 K. With the Fermi level less than 0.32 eV above the valence-band top, or less than 0.62 eV below the conduction-band bottom, its energy is below zero, so it would form until it had pushed the Fermi level back.", "By this method, but for the move of the valence-band top to HSE06's, the last hole at a charge of +2 is bound hardly more deeply, if at all, than one that traps itself in the perfect crystal, which gains 0.55 eV with its self-interaction avoided. So it may belong or pass to the host, and that charge may not be stable. HSE06 often makes so wide a gap too narrow, by a few tenths of an eV or, in the widest, by over 2 eV, so levels may lie further from one edge or both than is given, and one just inside the true gap may be missed. The edges' error also passes into the formation energies of charged states, and of those with a shallow or localised carrier.", "At a charge of +2, some of the holes are in a bond between the host's own O atoms. In r²SCAN the lowest such bond that we found in the perfect crystal, calculated likewise, has its own level (+2/0) 0.62 eV above the valence-band top. To move two of the defect's holes into one far away would cost 0.72 eV at +2.", "The chemical potentials rest on energies at 0 K in r²SCAN, by our DFT code, of the elements, the host and any competing phases, each relaxed within its symmetry and searched for lower magnetic states in small cells. Those phases were picked from lists of known and predicted crystals by earlier calculations and learned potentials' estimates, so one may have been missed. Unmeasured cells that seem to be only the host with a little of the guest weren't counted.", "The formation energy depends only on the difference between the two chemical potentials, and other pairs may give the same.", "The potentials depend on a compound of which our lists have no measured structure. If it isn't really so stable, the defect would usually cost less.", "Between the charges +2 and 0 this Ga's Bader charge changes by only 0.01 e, so the carriers that make that difference probably lie mostly on the host's atoms."], "on HSE06": ["Our DFT code then relaxed the perfect cell and eight of the defect's structures in HSE06, on the same lattice. The perfect cell's atoms moved by up to 0.01 Å, which gained 0.02 eV, and the defect's structures were given the same moves beforehand. The valence-band top and the gap of 5.23 eV are HSE06's by our DFT code for the crystal's own cell, whose atoms were relaxed likewise, but on a k-mesh and with its symmetry kept. That narrowed the gap by 0.05 eV.", "At each structure's end our DFT code searched for a lower electronic state, with the net spin free. The atoms were held in that search, so it can miss a state that is lower only once they have moved. For the states that count it found none more than 0.03 eV lower.", "At a charge of +1 the defect was also relaxed from the structure and spin that it has in DD-RSH-CAM, which gave no clearly lower state that it holds tightly.", "With r²SCAN, VASP also relaxed the states that are stable or nearly so in a larger supercell, of 120 atoms whose images lie 13.6 Å apart, and corrected them likewise. That changed their energies by +0.01 eV at +3, +0.04 eV at +2, +0.05 eV at +1, +0.07 eV at 0, +0.06 eV at −1 and +0.06 eV at −2. HSE06 wasn't run in that cell, and its energies at those charges are given the same changes. Any other charge takes the change of the nearest one that was repeated without a trapped carrier. Where its own hole is spread and not trapped, that state takes the change of the one without it.", "As the Fermi level rises through the gap, the defect's charge goes from +3 to +2, then 0, then −2. (+3/+2) lies 0.48 eV above the valence-band top and 4.75 eV below the conduction-band bottom. (+2/0) lies 1.09 eV above the valence-band top and 4.14 eV below the conduction-band bottom. It takes more than one electron at once (negative U), and there the charge +1 lies 0.40 eV higher. (0/−2) lies 4.04 eV above the valence-band top and 1.19 eV below the conduction-band bottom. It takes more than one electron at once (negative U), and there the charge −1 lies 0.54 eV higher.", "Counting from the valence-band top, the study from r²SCAN's energies, in HSE06's gap of 5.28 eV on r²SCAN's structure, has (+2/0) at 0.98 eV; (0/−2) at 4.00 eV.", "At a charge of 0, it has 4 O at 1.86 to 1.93 Å, where La had 7 O at 2.36 to 2.73 Å (of which 3 O are now 3.56 Å away), and lies 0.8 Å off the site. At a charge of +2, it has 5 O at 1.84 to 2.92 Å, where La had 7 O at 2.36 to 2.73 Å (of which 2 O are now 3.22 to 3.64 Å away), and lies 0.6 Å off the site, and one O atom has moved 1.7 Å off its site, and two O have formed a bond of 1.49 Å. At a charge of −2, it has 3 O at 2.14 to 2.62 Å, where La had 7 O at 2.36 to 2.73 Å (of which 4 O are now 2.87 to 3.52 Å away), and lies 0.4 Å off the site, and one O atom has moved 0.8 Å away from the defect's site. At a charge of +3, with one unpaired electron and 83% of the atoms' spin on one O, it has 5 O at 1.84 to 2.90 Å, where La had 7 O at 2.36 to 2.73 Å (of which 2 O are now 3.25 to 3.48 Å away), and lies 0.5 Å off the site, and one O atom has moved 1.7 Å off its site, and two O have formed a bond of 1.48 Å.", "The defect's own relaxation in HSE06 gained 0.24 eV at +3, 0.04 eV at +2, 0.03 eV at +1, 0.02 eV at 0, 0.02 eV at −1 and 0.02 eV at −2.", "The following capture's numbers are only for information, and aren't settled, since one of its two states isn't counted as stable. At a charge of +2 the defect can capture an electron from the conduction-band bottom, which frees 3.74 eV. The atoms then move, by 5.5 amu^½ Å in mass-weighted distance, and give 3.48 eV to phonons, so the emission peaks at 0.27 eV. Of that relaxation, 0.34 eV is the correction for the cell's size, mostly for the ions' polarisation beyond it. The motion and its forces are only those within the cell. By the forces that set off that motion, the phonons' mean energy is 41 meV, and so the Huang–Rhys factor is 84. That makes the band 0.89 eV wide at half its height in the cold, and 1.09 eV at 300 K. The two states' parabolas cross 0.01 eV up, which is the classical barrier to capture without light. Any error in HSE06's gap passes into these energies. This capture is at the level (+2/+1), 1.49 eV above the valence-band top and 3.74 eV below the conduction-band bottom. That isn't among the levels above, since the state at a charge of +1 misses being stable by 0.40 eV where it comes nearest. In that state, with one unpaired electron and 69% of the atoms' spin on one O, it has 4 O at 1.87 to 1.90 Å, where La had 7 O at 2.36 to 2.73 Å (of which 3 O are now 3.30 to 3.54 Å away), and lies 0.6 Å off the site, and one O atom has moved 1.0 Å towards the defect's site.", "In the study in r²SCAN, but for the move of the valence-band top to HSE06's, the last hole at a charge of +2 is bound hardly more deeply, if at all, than one that traps itself in the perfect crystal, which gains 0.55 eV with its self-interaction avoided. So it may belong or pass to the host, and that charge may not be stable. HSE06 often makes so wide a gap too narrow, by a few tenths of an eV or, in the widest, by over 2 eV, so levels may lie further from one edge or both than is given, and one just inside the true gap may be missed.", "The search can miss holes that are trapped on separate anions, and the hybrid was given a further start for them only where its notes say so, on one choice of atoms. So a state with several holes may lie lower than any here, by some tenths of an eV or more, which would move or add levels on the valence band's side.", "At a charge of +3 or +2, some of the holes are in a bond between the host's own O atoms. In HSE06 the lowest such bond that we found in the perfect crystal, calculated likewise, has its own level (+2/0) 0.79 eV above the valence-band top. To move two of the defect's holes into one far away would cost 0.40 eV at +3 and 0.61 eV at +2."], "on DD-RSH-CAM": ["Our DFT code then relaxed the perfect cell and eight of the defect's structures in DD-RSH-CAM, on the same lattice. The perfect cell's atoms moved by up to 0.01 Å, which gained 0.05 eV, and the defect's structures were given the same moves beforehand. The valence-band top and the gap of 6.23 eV are DD-RSH-CAM's by our DFT code for the crystal's own cell, whose atoms were relaxed likewise, but on a k-mesh and with its symmetry kept. That narrowed the gap by 0.07 eV. DD-RSH-CAM's share of exact exchange falls from 100% at short range to 22% at long range, which is the inverse of the crystal's electronic permittivity, and is half way between at 0.3 Å.", "At each structure's end our DFT code searched for a lower electronic state, with the net spin free. The atoms were held in that search, so it can miss a state that is lower only once they have moved. For the states that count it found none more than 0.03 eV lower.", "At a charge of +1 the defect was also relaxed from the structure and spin that it has in HSE06, which gave no clearly lower state that it holds tightly.", "With r²SCAN, VASP also relaxed the states that are stable or nearly so in a larger supercell, of 120 atoms whose images lie 13.6 Å apart, and corrected them likewise. That changed their energies by +0.01 eV at +3, +0.04 eV at +2, +0.05 eV at +1, +0.07 eV at 0, +0.06 eV at −1 and +0.06 eV at −2. DD-RSH-CAM wasn't run in that cell, and its energies at those charges are given the same changes. Any other charge takes the change of the nearest one that was repeated without a trapped carrier. Where its own hole is spread and not trapped, that state takes the change of the one without it.", "As the Fermi level rises through the gap, the defect's charge goes from +3 to +2, then 0, then −2. (+3/+2) lies 1.47 eV above the valence-band top and 4.76 eV below the conduction-band bottom. (+2/0) lies 1.84 eV above the valence-band top and 4.39 eV below the conduction-band bottom. It takes more than one electron at once (negative U), and there the charge +1 lies 0.20 eV higher. (0/−2) lies 4.83 eV above the valence-band top and 1.40 eV below the conduction-band bottom. It takes more than one electron at once (negative U), and there the charge −1 lies 0.55 eV higher.", "Counting from the valence-band top, the study from r²SCAN's energies, in HSE06's gap of 5.3 eV, has (+2/0) at 0.98 eV; (0/−2) at 4.00 eV. That puts (+2/0) 4.30 eV and (0/−2) 1.28 eV below HSE06's conduction-band bottom.", "At a charge of +2, it has 5 O at 1.83 to 2.89 Å, where La had 7 O at 2.36 to 2.73 Å (of which 2 O are now 3.26 to 3.66 Å away), and lies 0.6 Å off the site, and one O atom has moved 1.7 Å off its site, and two O have formed a bond of 1.46 Å. At a charge of −2, it has 3 O at 2.04 to 2.51 Å, where La had 7 O at 2.36 to 2.73 Å (of which 4 O are now 3.05 to 3.64 Å away), and lies 0.5 Å off the site, and one O atom has moved 0.9 Å away from the defect's site. At a charge of +3, with one unpaired electron and 88% of the atoms' spin on one O, it has 5 O at 1.83 to 2.88 Å, where La had 7 O at 2.36 to 2.73 Å (of which 2 O are now 3.28 to 3.48 Å away), and lies 0.6 Å off the site, and one O atom has moved 1.7 Å off its site, and two O have formed a bond of 1.46 Å.", "The defect's own relaxation in DD-RSH-CAM gained 0.33 eV at +3, 0.10 eV at +2, 0.13 eV at +1, 0.04 eV at 0, 0.05 eV at −1 and 0.09 eV at −2.", "The following capture's numbers are only for information, and aren't settled, since one of its two states isn't counted as stable. At a charge of +2 the defect can capture an electron from the conduction-band bottom, which frees 4.19 eV. The atoms then move, by 7.2 amu^½ Å in mass-weighted distance, and give 3.84 eV to phonons, so the emission peaks at 0.35 eV. Of that relaxation, 0.34 eV is the correction for the cell's size, mostly for the ions' polarisation beyond it. The motion and its forces are only those within the cell. By the forces that set off that motion, the phonons' mean energy is 25 meV, and so the Huang–Rhys factor is 156. That makes the band 0.72 eV wide at half its height in the cold, and 1.09 eV at 300 K. The two states' parabolas cross 0.01 eV up, which is the classical barrier to capture without light. Any error in DD-RSH-CAM's gap passes into these energies. This capture is at the level (+2/+1), 2.05 eV above the valence-band top and 4.19 eV below the conduction-band bottom. That isn't among the levels above, since the state at a charge of +1 misses being stable by 0.20 eV where it comes nearest. In that state, with one unpaired electron and 86% of the atoms' spin on one O, it has 4 O at 1.85 to 1.89 Å, where La had 7 O at 2.36 to 2.73 Å (of which 3 O are now 3.35 to 3.55 Å away), and lies 0.6 Å off the site, and one O atom has moved 0.8 Å towards the defect's site.", "In the study in r²SCAN, but for the move of the valence-band top to HSE06's, the last hole at a charge of +2 is bound hardly more deeply, if at all, than one that traps itself in the perfect crystal, which gains 0.55 eV with its self-interaction avoided. So it may belong or pass to the host, and that charge may not be stable. In our tests on oxides of Zn, Cd or main-group metals, DD-RSH-CAM's gap was usually wider than the measured one, in nine of them by 0.7 eV on average. So this gap may be too wide, and levels may lie nearer one edge or both than is given.", "The search can miss holes that are trapped on separate anions, and the hybrid was given a further start for them only where its notes say so, on one choice of atoms. So a state with several holes may lie lower than any here, by some tenths of an eV or more, which would move or add levels on the valence band's side.", "At a charge of +3 or +2, some of the holes are in a bond between the host's own O atoms. In DD-RSH-CAM the lowest such bond that we found in the perfect crystal, calculated likewise, has its own level (+2/0) 1.58 eV above the valence-band top. To move two of the defect's holes into one far away would cost 0.35 eV at +3 and 0.53 eV at +2."]}, "run_times": ["HSE06 single point, with a search for lower states, in our DFT code, 2 runs (60 atoms): 398 to 550 s each on 8 vCPUs (Intel Xeon).", "HSE06 relaxation, with a search for lower states, in our DFT code, 10 runs (60 atoms): 244 to 2,379 s each on 8 vCPUs (AMD EPYC, Intel Xeon).", "HSE06 band edges of the host in our DFT code (5 atoms): 12 s on 16 vCPUs (AMD EPYC).", "HSE06 relaxation of the host's own cell in our DFT code (5 atoms): 23 s on 8 vCPUs (AMD EPYC).", "HSE06 band edges of the host in our DFT code (5 atoms): 26 s on 8 vCPUs (AMD EPYC).", "DD-RSH-CAM single point, with a search for lower states, in our DFT code, 2 runs (60 atoms): 880 to 1,829 s each on 8 vCPUs (Intel Xeon).", "DD-RSH-CAM relaxation, with a search for lower states, in our DFT code, 10 runs (60 atoms): 547 to 2,881 s each on 8 vCPUs (AMD EPYC, Intel Xeon).", "DD-RSH-CAM band edges of the host in our DFT code (5 atoms): 14 s on 16 vCPUs (AMD EPYC).", "DD-RSH-CAM relaxation of the host's own cell in our DFT code (5 atoms): 40 s on 8 vCPUs (Intel Xeon).", "DD-RSH-CAM band edges of the host in our DFT code (5 atoms): 98 s on 8 vCPUs (Intel Xeon).", "HSE06 single point of a reference in our DFT code, 2 runs (4 atoms): 37 to 67 s each on 8 vCPUs (AMD EPYC).", "r²SCAN single point, with a search for lower states, in our DFT code, 4 runs (60 atoms): 42 to 159 s each on 8 vCPUs (AMD EPYC, Intel Xeon).", "r²SCAN single point of a reference in our DFT code, 2 runs (4 atoms): 4 to 5 s each on 8 vCPUs (AMD EPYC).", "G₀W₀ of the host in our DFT code (5 atoms): 14 s on 16 vCPUs (AMD EPYC).", "G₀W₀ of a doped supercell in our DFT code, 2 runs (60 atoms): 84 to 109 s each on 16 vCPUs (AMD EPYC)."]}